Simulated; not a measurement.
{"formula": "CaNi4Sn", "space_group": "F-43m", "property": "Mössbauer parameters", "of": {"nucleus": "119Sn"}, "method": {"name": "r²SCAN", "program": "dft", "known_error": "In our tests its isomer shifts missed 27 measured ones by 0.12 mm/s on average, and its splittings were typically a quarter off, and too large for tin(II)."}, "notes": ["The parameters are for atoms at rest. Velocities are for the γ ray of 23.87 keV.", "The isomer shift is against CaSnO₃ or SnO₂, from the density at the nucleus by a straight line that is fitted to the measured shifts of 27 sites. How well it ranks similar crystals hasn't been tested.", "The values leave out spin–orbit coupling."], "values": {"sites": {"Sn": {"isomer_shift_mm_per_s": 1.79, "quadrupole_splitting_mm_per_s": 0}}}, "structure": {"cell": {"a": 6.976}, "sites": [["Ca", "4a", 0, 0, 0], ["Ni", "16e", 0.6239, 0.6239, 0.6239], ["Sn", "4c", 0.25, 0.25, 0.25]], "relaxed_in": "r²SCAN", "starting_structure": "a calculated one from the Alexandria database"}, "ground_state": {"method": "r²SCAN", "program": "dft", "energy_above_hull_meV_per_atom": 97, "magnetic_order": "none"}, "notes_on_the_results": {"notes": ["By Löwdin's projections, Sn's valence shell holds 1.43 s and 2.97 p electrons. These counts move charge from anions to cations, so they compare only between sites with like neighbours, and to about 0.03 electron. In a few test crystals an s electron was worth about +3.6 mm/s of shift, and a p electron −0.4."]}, "run_times": {"this_property": ["r²SCAN single point with electric field gradients, 2 runs (6 atoms): 21 s (13×13×13 k-mesh) and 37 s (17×17×17 k-mesh) on 4 vCPUs (AMD EPYC).", "r²SCAN single point (6 atoms, 1,024 k-points): 14 s on 4 vCPUs (AMD EPYC).", "Together these used 4.8 vCPU-minutes."]}}